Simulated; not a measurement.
{"formula": "Tl2TcF6", "space_group": "P-3m1", "property": "lattice thermal conductivity", "of": {"temperature_K": 600}, "method": {"name": "the phonons' Boltzmann equation with three-phonon, four-phonon and isotope scattering but none by spins, and wave-like tunnelling between branches, on forces from r²SCAN", "program": "The DFT code, phono3py 4.13 and FourPhonon 1.3, with our own scripts for the force constants", "known_error": "In our tests near 300 K, some in PBEsol, crystals that were too anharmonic for this method or had imaginary modes came out at 0.3 to 4 times the measured value."}, "notes": ["The crystal is taken as perfectly ordered, and any mixing of its elements on one kind of site, as in a solid solution, would usually lower the conductivity, and greatly if their masses differ widely.", "Tc is taken as one isotope, and the defects that radioactive decay leaves in a real crystal, which lower its conductivity, are left out.", "Wavevectors q are in the reciprocal axes of the conventional cell.", "The vibrations are calculated without spin–orbit coupling, which can shift them with such heavy atoms.", "The remaining notes are on the crystal's structure and ground state.", "r²SCAN can choose the wrong magnetic order, or give one to a crystal that really has none."], "caution": "Some of these results are doubtful; see the notes after them.", "values": {"conductivity_W_per_m_K": null}, "structure": {"cell": {"a": 5.991, "c": 4.772}, "sites": [["Tl", "2d", "1/3", "2/3", 0.3037], ["Tc", "1a", 0, 0, 0], ["F", "6i", 0.1565, 0.8435, 0.7754]], "relaxed_in": "r²SCAN", "starting_structure": "a calculated one from the Open Quantum Materials Database"}, "ground_state": {"method": "r²SCAN", "program": "dft", "energy_above_hull_meV_per_atom": 0, "magnetic_order": "antiferromagnetic"}, "notes_on_the_results": {"notes": ["The conductivity isn't settled, since at 600 K the calculated widths of its phonons are on average 43.3% of their frequencies, counting none as over 100%, and we trust this perturbation theory only up to 8%. Without four-phonon scattering, whose calculated rates are unsure once they are so high, the mean width would be 10.3%. The fitted force constants give no imaginary phonon.", "The solution itself came to 0.54 W/(m K), as a mean over directions. That and the figures below may be far off, and count as no values. In our tests, crystals that were too anharmonic mostly came out at 0.4 to 0.9 times their measured conductivities, but CuI at 4 times. The force constants were fitted to the forces in 52 randomly displaced supercells, with Born charges found by perturbation theory with PBEsol+U, on the crystal as relaxed in that, with a U of 3.5 eV on Tc.", "By direction, the solution came to 0.55 W/(m K) in the plane of a and b, and 0.52 along c.", "The forces are those of the antiferromagnetic state that was calculated, at 0 K. Its spins then have less symmetry than the crystal, so the fit averages the force constants over their domains, and misses the harmonic forces by 2.6%. Heat that the spins carry is left out, and so is their scattering of phonons. That scattering would lower the lattice's part, above all where the spins are disordered. In our test at 300 K, MnF₂, MnO and MnTe, and NiO and Fe₂O₃ with a U, came out at 0.7 to 1.4 times their measured conductivities, but Cr₂O₃ at 3.4 times.", "The heat capacity is 2.42 MJ/(m³ K). In displacements as large as classical thermal motion's, the cubic forces are 26% of the harmonic ones. The strongest bonds set that figure, which says little of a loosely held atom. Over all the modes, most of which carry little heat, the phonons' widths are on average 43.3% of their frequencies, and would be 10.3% without four-phonon scattering. Four-phonon collisions make 58% of the scattering of those that carry the heat.", "Half of the heat is carried by phonons below 40 cm⁻¹, and nine tenths below 537, in a spectrum that reaches 597 and whose widest gap runs from 276 to 497. Half is carried by free paths of over 0.32 nm, in modes that hold 3.1% of the heat capacity. Half is carried by phonons that are faster than 1.2 km/s, and half by those that live longer than 0.36 ps. These medians follow whichever modes still carry the heat, so more scattering can raise them.", "By frequency, in steps of 100 cm⁻¹ from zero, the shares of the heat are 66, 5, 17, 0, 0 and 12%. By branch, counted from the lowest at each wavevector, the first 6 carry 14, 17, 16, 5, 2 and 5%, and the other 21 together 41%.", "These are the 8 modes with the largest shares of the heat on this mesh of 1,053 wavevectors, each with its number of equivalent wavevectors, its frequency, speed and lifetime, and their joint share: branch 3 at q = (1/9, 0, 0), ×6, 20 cm⁻¹, 2.7 km/s, 1.8 ps, 5.1%; branch 3 at q = (1/9, 0, 1/13), ×6, 23 cm⁻¹, 2.4 km/s, 1.3 ps, 2.4%; branch 3 at q = (0, 0, 1/13), ×2, 14 cm⁻¹, 2.5 km/s, 3.8 ps, 2.4%; branch 2 at q = (1/9, 0, 0), ×6, 9 cm⁻¹, 1.2 km/s, 3.4 ps, 2.1%; branch 3 at q = (0, 1/9, 1/13), ×6, 24 cm⁻¹, 2.6 km/s, 1.0 ps, 2.1%; branch 1 at q = (1/9, 0, 0), ×6, 9 cm⁻¹, 1.2 km/s, 3.4 ps, 1.9%; branch 1 at q = (0, 0, 1/13), ×2, 8 cm⁻¹, 1.4 km/s, 7.6 ps, 1.5%; branch 2 at q = (0, 0, 1/13), ×2, 8 cm⁻¹, 1.4 km/s, 7.6 ps, 1.5%. The modes nearest Γ also stand for the longer waves that the mesh misses, so their shares, and those of the lowest frequencies, depend on the mesh. The four-phonon rates are sampled at random, so the lifetime and share of a mode that is scattered mostly that way can be far off.", "It would be 34% higher without four-phonon scattering, the same with one isotope of each element, and the same by relaxation times. Tunnelling between modes gives 85% of it, or 0.46 W/(m K), which is left out of the shares of the heat above. In grains of 100 nm, whose walls scatter every phonon, it is 0.54 W/(m K), or 100% as much. That includes 0.46 W/(m K) of tunnelling, which was calculated again with the walls' scattering added to the modes' widths. Of the heat in those grains, tunnelling aside, half is carried below 42 cm⁻¹ and nine tenths below 539, and the lowest three branches carry 46%. With tunnelling, the conductivity within such a grain is 0.55 W/(m K) along a, 0.55 along b and 0.52 along c. Tunnelling isn't calculated again for the mean values without four-phonon scattering and with one isotope of each element, but is held at 0.46 W/(m K).", "By the fitted force constants, the lowest optical mode at Γ is 38 cm⁻¹, moving the atoms mostly along c, with 100% of its kinetic energy on Tl; and the lowest mode of the waves that double the cell, at L, is 28 cm⁻¹, with 99% of its kinetic energy on Tl. Under 40 cm⁻¹ the fit can be off by tens of cm⁻¹, and can hide a weak instability. A mode can be low because its atoms are heavy, so these shares needn't show which atom is held most loosely.", "At 600 K its phonons are strongly damped. Heat then also shifts their frequencies, which is left out, and can change the value by a third or more.", "A separate calculation of its harmonic spectrum, by frozen waves, found no imaginary mode at its own wavevectors.", "The remaining notes are on the crystal's structure and ground state.", "Without a U, the gap in r²SCAN of a compound with moments on an open d shell can be several times too narrow."]}, "run_times": {"this_property": ["Drawing of randomly displaced supercells: 2 s on 4 vCPUs (AMD EPYC).", "r²SCAN single point, 56 runs (spin-polarised): from 12 s (54 atoms, 4 k-points) to 50 s (90 atoms, 4 k-points) on 16 vCPUs, summing to 26 min.", "PBEsol+U single point (18 atoms, 36 k-points, spin-polarised): 18 s on 4 vCPUs (AMD EPYC).", "PBEsol+U relaxation, 2 runs (18 atoms, spin-polarised): 7 s (144 k-points, 2 steps) and 13 s (36 k-points, 6 steps) on 16 vCPUs.", "PBEsol+U single point with band energies, 3 runs (18 atoms, 144 k-points, spin-polarised): from 10 s (bands at 53 k-points) to 34 s (bands at 85 k-points) on 16 vCPUs, summing to 56 s.", "PBEsol+U DFPT permittivity and Born charges with their ground state (18 atoms, 36 k-points, further k-points of its own for the field's response, spin-polarised): 44 s on 16 vCPUs (Intel Xeon).", "phono3py and FourPhonon, phonon Boltzmann transport with three-phonon scattering and randomly sampled four-phonon processes, after a fit of force constants to given forces (9 atoms, 1,053 three-phonon q-points): 3.6 min on 16 vCPUs (AMD EPYC).", "Together these used 8.3 vCPU-hours."]}}